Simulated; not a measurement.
{"formula": "Ga2GeTe4", "space_group": "I-42m", "property": "band gap", "method": {"name": "HSE06, without phonons or spin–orbit coupling, but for the values that name the coupling", "program": "dft", "known_error": "In our tests on 27 semiconductors to which it gave under 1 eV, HSE06 missed the measured gap by 0.2 eV on average."}, "notes": ["HSE06's band edges were sought on its k-mesh, at points where the ground state's bands lie at or near their edges, and where its own levels pointed to a narrower gap. So a place that symmetry doesn't fix is usually taken from those bands, and is only rough.", "The change that spin–orbit coupling makes to the gap is from HSE06 made self-consistent with it.", "Coordinates of k are in the reciprocal axes of the conventional cell."], "caution": "The crystal's structure or ground state is in some doubt; see the notes after the results.", "structure": {"cell": {"a": 5.954, "c": 12.863}, "sites": [["Ga", "4d", 0, 0.5, 0.25], ["Ge", "2a", 0, 0, 0], ["Te", "8i", 0.2173, 0.2173, 0.3736]], "relaxed_in": "r²SCAN+rVV10", "starting_structure": "a calculated one from the Alexandria database"}, "values": {"band_gap_eV": 0.19, "gap_type": "indirect", "valence_top_at": "zone-boundary point k = (0.5, 0, 0.5)", "conduction_bottom_at": "Γ", "least_direct_gap_eV": 1.22, "least_direct_gap_at": "near k = (0.08, 0, 0)", "band_gap_with_spin_orbit_eV": 0.2, "least_direct_gap_with_spin_orbit_eV": 1.05}, "ground_state": {"method": "r²SCAN+rVV10", "program": "dft", "energy_above_hull_meV_per_atom": 132, "band_gap_eV": 0.0, "band_gap_with_spin_orbit_eV": 0.0, "magnetic_order": "none"}, "notes_on_the_results": {"notes": ["The remaining notes are on the crystal's structure and ground state.", "The ground state's bands, in r²SCAN+rVV10, touch or overlap only slightly, and that functional can close a real gap."]}, "run_times": {"this_property": ["HSE06 single point with band energies (7 atoms, 75 k-points, bands at 7 k-points): 46 s on 16 vCPUs (Intel Xeon).", "HSE06+SOC single point with band energies (7 atoms, 75 k-points, bands at 2 k-points): 4.5 min on 32 vCPUs (Intel Xeon).", "Together these used 2.6 vCPU-hours."]}}